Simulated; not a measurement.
{"formula": "Na3Bi", "space_group": "P6_3/mmc", "property": "orbital make-up of the electronic states", "method": {"name": "r²SCAN+rVV10, with Löwdin's projections of the states", "program": "our DFT code", "known_error": "In our tests on 61 crystals, our DFT code and VASP agreed within 0.05 eV on a centre and 1 point on a share nine times in ten, but another choice of orbitals often changes a share by 10 to 60% of itself, and typically moves a centre by 0.1 eV, or by 0.3 for an early metal's d and 0.7 for a metal's p."}, "notes": ["Our DFT code projects the states on free atoms' orbitals, made orthogonal by Löwdin's method, and our own script averages over energy, so counts and shares are approximate.", "A shell's centre is the mean energy of the middle 80% of its filled states, over all its element's atoms, and its marks are the means around their 10% and 90% points. Its count includes its share of the bonds, so a formally empty shell has one too.", "Energies are from the valence-band top, and states are counted down to −17 eV. A shell may have gaps between its marks, so its centre is a mean and needn't be a level. Weight in a distant band can pull a mark far out, and the centre too.", "The shares of the highest filled and the lowest empty state are means over any states that are degenerate with them. Those within 0.3 eV can differ, since a flatter band nearby can outweigh that state.", "These states are calculated without spin–orbit coupling, which would split Bi 6p, and could mix or swap the make-up of the band edges.", "The remaining notes are on the crystal's structure and ground state.", "Without spin–orbit coupling, the gap in r²SCAN+rVV10 of a compound of Pb, Bi or Po can be far wider than the real one, as it is in PbTe and Bi₂Te₃.", "With spin–orbit coupling a gap in r²SCAN+rVV10 is usually too narrow, so it needn't be nearer the real one than the gap without."], "caution": "Some of these results are doubtful; see the notes after them.", "values": {"filled_shells": {"Bi 6s": {"electrons_per_atom": 1.8, "centre_eV": -9.61, "lower_mark_eV": -9.7, "upper_mark_eV": -9.1}, "Bi 6p": {"electrons_per_atom": 4.7, "centre_eV": -0.98, "lower_mark_eV": -2.0, "upper_mark_eV": -0.3}}, "shares_within_0.3_eV_of_the_valence_band_top_percent": {"Bi 6p": 96, "the rest": 4}, "shares_within_0.3_eV_of_the_conduction_band_bottom_percent": {"Bi 6s": 24, "Bi 6p": 14, "the rest": 62}, "shares_of_the_highest_filled_state_percent": {"Bi 6p": 98, "the rest": 2}, "shares_of_the_lowest_empty_state_percent": {"Bi 6s": 28, "the rest": 72}}, "structure": {"cell": {"a": 5.397, "c": 9.601}, "sites": [["Na", "2b", 0, 0, 0.25], ["Na", "4f", "1/3", "2/3", 0.5832], ["Bi", "2c", "1/3", "2/3", 0.25]], "relaxed_in": "r²SCAN+rVV10", "starting_structure": "a measured one from the Crystallography Open Database"}, "ground_state": {"method": "r²SCAN+rVV10", "program": "our DFT code", "energy_above_hull_meV_per_atom": 0, "magnetic_order": "none"}, "notes_on_the_results": {"notes": ["At the conduction-band bottom the band is so light that few k-points lie near it, so the shares within 0.3 eV of it may be off by 10 points.", "The rest of the states lies in shells that aren't named, such as most elements' outer s, or in no orbital, as between the atoms. At the conduction-band bottom it is so large that the named shells are a poor description. Most metals' empty p shells aren't projected on, so their neighbours' counts and shares take in part of that weight."]}, "run_times": {"this_property": ["Our DFT code, r²SCAN+rVV10 single point with density of states (8 atoms, 108 k-points, 864-point k-mesh for the density of states): 9 s on 16 vCPUs (AMD EPYC)."]}}